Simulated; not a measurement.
{"formula": "SrMg2O3", "space_group": "Immm", "property": "surface energy and band edges", "of": {"face": "(0 1 0)", "termination": "SrMg2O3, with SrMg2O3 at 2.07 Å beneath it as cut"}, "method": {"name": "r²SCAN on a slab, with HSE06 for the band edges that are marked so", "program": "dft", "known_error": "In our tests on ten faces, ionisation energies were on average 0.4 eV off in HSE06 and 0.8 in r²SCAN, and up to 1.1 and 1.7 too low (MgO), and seven faces' affinities 0.3 and 0.4 eV off on average, and up to 0.9 and 1.2; the surface energy is untested."}, "notes": ["The band edges are the crystal's own, and leave out the face's states in the gap.", "The cut breaks 11.3 Mg–O (2.07 Å) and 11.3 Sr–O (2.66 Å) bonds per nm², for the two new faces together.", "The slab is bare and stoichiometric. A learned potential (PET-OMat) chose its cut and starting positions, from which r²SCAN relaxed it, with its middle held. A reconstruction may have been missed.", "The remaining notes are on the crystal's structure and ground state.", "The gap in r²SCAN is typically 20 to 30% too narrow, by our tests."], "caution": "Some of these results are doubtful; see the notes after them.", "structure": {"cell": {"a": 3.354, "b": 4.139, "c": 10.55}, "sites": [["Sr", "2a", 0, 0, 0], ["Mg", "4i", 0, 0, 0.3104], ["O", "2c", 0.5, 0.5, 0], ["O", "4j", 0.5, 0, 0.2014]], "relaxed_in": "r²SCAN", "starting_structure": "a calculated one from the Open Quantum Materials Database", "slab": {"atoms": 48, "thickness_A": 16.6, "surface_cell": {"a": 3.35, "b": 10.55, "gamma": 90.0}}}, "values": {"surface_energy_J_per_m2": 1.09, "ionisation_energy_eV": 4.97, "electron_affinity_eV": 0.88, "ionisation_energy_hse06_eV": 5.64, "electron_affinity_hse06_eV": 0.66, "gap_at_face_eV": 3.22, "filled_surface_states_above_valence_top_eV": 0.46, "empty_surface_states_below_conduction_bottom_eV": 0.42, "tensile_surface_stress_averaged_over_directions_N_per_m": 2.4, "outer_atoms_move_out_from_slab_middle_A": {"O": {"least": -0.16, "greatest": 0.07}, "Mg": -0.03, "Sr": -0.11}}, "ground_state": {"method": "r²SCAN", "program": "dft", "energy_above_hull_meV_per_atom": 70, "magnetic_order": "none"}, "notes_on_the_results": {"notes": ["The lowest of the face's empty states lies only 1.30 eV under the vacuum level, and so may reach well outside the face.", "The remaining notes are on the crystal's structure and ground state.", "The crystal's relaxation began in space group Pmmn with 12 atoms in the primitive cell, and ended within 0.03 Å of the higher symmetry of space group Immm."]}, "run_times": {"this_property": ["The learned potential PET-OMat, first guess at the structure, which DFT may not use (6 atoms): 9 s on 4 vCPUs (AMD EPYC).", "The learned potential PET-OMat, screening and relaxations of candidate slabs, 3 runs (at most 128 atoms): from 49 s (1 face) to 4.0 min (13 faces) on 16 vCPUs, summing to 5.6 min.", "r²SCAN relaxation in a fixed cell (30 atoms, 10 k-points, cell with vacuum, 5 steps): 12 s on 16 vCPUs (Intel Xeon).", "r²SCAN single point, 4 runs: from 3 s (6 atoms, 150 k-points) to 22 s (30 atoms, 12 k-points, cell with vacuum) on 4 vCPUs (AMD EPYC), summing to 41 s.", "r²SCAN relaxation in a fixed cell, 4 runs (cell with vacuum): from 12 s (24 atoms, 20 k-points, 3 steps) to 27 s (72 atoms, 9 k-points, 3 steps) on 16 vCPUs (AMD EPYC), summing to 81 s.", "r²SCAN relaxation in a fixed cell (18 atoms, 20 k-points, cell with vacuum, 3 steps): 19 s on 4 vCPUs (AMD EPYC).", "r²SCAN single point, 6 runs (cell with vacuum): from 11 s (18 atoms, 12 k-points) to 41 s (48 atoms, 12 k-points) on 4 vCPUs (AMD EPYC), summing to 2.3 min.", "r²SCAN single point, 3 runs (cell with vacuum): from 11 s (48 atoms, 6 k-points) to 33 s (72 atoms, 12 k-points) on 16 vCPUs (AMD EPYC), summing to 68 s.", "r²SCAN single point with band energies, 3 runs (cell with vacuum): from 15 s (24 atoms, 30 k-points, bands at 44 k-points) to 69 s (72 atoms, 12 k-points, bands at 29 k-points) on 16 vCPUs (AMD EPYC), summing to 1.9 min.", "r²SCAN single point with band energies, 2 runs (6 atoms, bands at 1 k-point): 5 s (72 k-points) and 5 s (135 k-points) on 4 vCPUs (AMD EPYC).", "HSE06 single point with band energies (6 atoms, 72 k-points, bands at 1 k-point): 7 s on 16 vCPUs (AMD EPYC).", "HSE06 single point, 3 runs (cell with vacuum): from 15 s (18 atoms, 12 k-points) to 58 s (48 atoms, 6 k-points) on 16 vCPUs (AMD EPYC), summing to 1.8 min.", "Together these used 3.5 vCPU-hours.", "These runs were for 3 cuts of its faces together."]}}